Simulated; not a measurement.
{"property": "capture of carriers at a defect's level", "host": "α-Al₂O₃", "formula": "Al2O3", "space_group": "R-3c", "defect": "C on a site of O next to N on a site of O", "symbol": "C_O–N_O", "level": "(+3/+2)", "series": ["Capture at the levels of C_O–N_O in α-Al₂O₃", "Capture at the (+3/+2) level of C_O in α-Al₂O₃, alone and with a neighbouring defect", "Capture at the (+3/+2) level of N_O in α-Al₂O₃, alone and with a neighbouring defect"], "method": "Every value is calculated by DFT, and not measured, in our plane-wave PAW DFT code. Each is under its method's name: the screened hybrid HSE06; DD-r²SCAN, which is r²SCAN with a share of 1/ε∞ = 0.322 of unscreened exact exchange; the middle-range hybrid HISS; or plain r²SCAN, whose gap is too narrow. The cell has 190 sites, on r²SCAN's lattice, with one mean-value k-point and smooth cutoffs centred on 510 eV (HSE06 and HISS) and 540 eV (DD-r²SCAN and r²SCAN). Each charge's start came from a search of many sites, shapes and spins in r²SCAN and HSE06, on an earlier build. HSE06 relaxed those starts. To find two states that a downhill path joins, one charge's structure is then given the other charge and relaxed. Each method relaxed both states at those spins, and followed each along the line through the minima, with closed shells kept unpolarised. Lower electronic states were searched for at both minima's structures, and not at the other points. The points take a looser SCF tolerance than the default, which moved a test's energy by under 0.2 meV. Where the carrier leaves its orbital on the defect, the difference of the two curves is extended as a straight line. Levels have Kumagai and Oba's correction (Phys. Rev. B 89, 195205), and count from that method's own band edges. The ions beyond the cell are added, as a second vibration that a point charge displaces, to the relaxation energies, Huang–Rhys factors, light, barriers and cross-sections. Cross-sections follow Alkauskas, Yan and Van de Walle (Phys. Rev. B 90, 075202), on each method's anharmonic curves. All take HSE06's electron–phonon coupling with the bands within 26 meV of the edge, uncorrected for the cell's charge, and a point charge's Sommerfeld factor at HSE06's harmonic mean mass. That analysis is by our own code. There is no spin–orbit coupling, dispersion term, vibrational entropy or narrowing of the gap by vibrations.", "lab_check": {"result": "This kind missed most of the marks that were set before it was compared with measurements. Only its levels passed. The figures are HSE06's, mostly for Si, Ge and GaN, and no gate oxide or silicon nitride was checked.", "levels": "Passed in HSE06 and DD-r²SCAN, and missed in the other two. 55 of 57 were found, and missed by 0.13 eV on average (10% of the gap), and by up to 0.67. DD-r²SCAN's missed by 0.13, HISS's by 0.18 and r²SCAN's by 0.28. Differences within a host missed by 0.14 eV, which is 90% of their mean size, though those over 0.2 eV had the right sign in 93% of pairs. The only three in oxides (Ga₂O₃ and ZnO) were all about 0.4 eV too shallow (34 to 71% of their depth). HSE06's gaps of GaN and AlN are 8% too narrow, and the other hybrids' 5 to 16% too wide. Oxides' gaps may be further off.", "relaxation_energies": "Missed. 20 were too large by 0.17 eV on average (53% of the measured mean), as an offset and not a factor, and the other hybrids' were larger still. In GaN about 0.07 eV of that comes from how the measured ones are defined. Changes within a host were good to 28%, and those over 0.1 eV had the right sign in 96% of pairs. Ten phonon energies were 37% too low, largely as they leave out the ions beyond the cell.", "light": "Missed. All 16 energies were too low, by 0.45 eV on average (17%; DD-r²SCAN's missed by 12% and HISS's by 11%) and by up to 1.3 in ZnO, though changes over 0.2 eV within a host all had the right sign. Ten widths in GaN were within 11% on average, but their order was unreliable.", "cross_sections": "Missed badly. 30 of 44 got a value. The 16 that release under three times their relaxation energy were off by a median factor of 10, and by up to 10⁵. The other 14 were off by a median factor of about 6,000, and by up to 10¹⁰ or more, nearly all too low, as were all 7 at attractive centres.", "barriers": "Missed. The cross-sections' own had a value for only 11, which missed by 0.02 eV on average, or as much as their size. Of the 16 classical barriers on the curves, 8 were under 0.1 eV, and the rest were 0.12 to 2.3 eV. So a high barrier or a small cross-section here doesn't show that the real capture is slow."}, "known_error": "A random sample, of 69 levels of 25 defects, was repeated in HSE06 in a cell about twice as large, at one k-point. In gaps over 2 eV the levels moved by 0.3% of the gap on average, the relaxation energies by 1.5% of their mean and the barriers by 5% of theirs. In narrower gaps those were 1.3%, 7% and 27%, the last mostly in a few cases. Cross-sections typically moved under twofold, but at worst by over 10⁵ (in Ge). By the later, fuller set of those repeats, about one in nine distances between the minima, and one in seven Huang–Rhys factors, moved by 10% or more. Searching 26 crossings in all coordinates changed their barriers by about 20% of their mean, and lowered 5 by over 0.1 eV. In a small cell, VASP's HSE06 repeated 172 sums of the two relaxation energies to 0.3% of their mean in the wider gaps, and to 0.5% in the narrower. In one more it ended in another electronic state, and was 55% higher. A barrier that rests on an extended curve is rough. Searching 61 defects again, with three times the random moves, found a lower state at 7 of their 183 stable charges (4%).", "definitions": "Q is the mass-weighted distance along the straight line from the higher charge's minimum (x = 0) to the lower's (x = 1). A charge's relaxation energy is its energy at the other's structure above its own minimum. Its phonon energy is from the cell's curvature along Q about that minimum, and its Huang–Rhys factor counts the phonons in its relaxation. A barrier on the curves is the least classical energy at which the two states meet, with the carrier at its band's edge. Tunnelling or a crossing off the line can make a real activation energy far lower, and a repulsive centre's field adds to it. Marcus's is (released − λ)²/4λ, for the mean relaxation energy λ, where the two are within twofold. A capture is inverted if it releases more than the final charge's relaxation energy. Light's energies are vertical ones, between the level and that band's edge. They're given where they lie in the gap and both charges keep the carrier on the defect, and don't show that it glows. A width is at half height, for a Gaussian. It takes one vibration along the line for all those in the cell, and so is narrower than they would give wherever soft and stiff ones both take part. A cross-section is for direct capture by many phonons alone, into one final structure, and is the coefficient over √(3kT/m), with the density-of-states mass. It leaves out capture through excited or hydrogen-like states, other vibrations, Auger capture and light, so a real one can be far larger. The carrier is taken to be in its band, though many oxides trap holes by themselves. A host's atom between the sites, with an empty site beside it, has sometimes just swung aside by about 1 Å, with its bonds whole. A small v is a vacancy.", "notes_with_values_in_HSE06_unless_they_name_another_method": ["Some of these results are doubtful; see the notes after them."], "band_gap_eV": {"HSE06": 8.11, "DD-r²SCAN": 10.15, "HISS": 9.45, "r²SCAN": 7.15}, "level_above_valence_band_eV": {"HSE06": 2.66, "DD-r²SCAN": 3.65, "HISS": 3.27, "r²SCAN": 1.76}, "distance_between_the_minima_u½Å": {"HSE06": 1.64, "DD-r²SCAN": 1.69, "HISS": 1.71, "r²SCAN": 2.71}, "longest_move_of_an_atom_Å": {"HSE06": 0.22, "DD-r²SCAN": 0.23, "HISS": 0.23, "r²SCAN": 0.47}, "part_of_each_relaxation_energy_from_ions_beyond_the_cell_eV": 0.39, "states": [{"charge": 3, "net_spin_μB": 0, "structure_in_HSE06": "One C lies between the sites, with 1 N at 1.28 Å, 1 O at 1.42 Å and 2 Al at 2.18 to 2.23 Å. One N lies 0.57 Å from a 4-fold site of O, with 1 C at 1.28 Å, 3 Al at 1.93 to 2.15 Å and 1 O at 2.24 Å. A 4-fold site of O is empty, 1.38 Å from the C and 2.25 Å from the N. Those two atoms are 1.28 Å apart.", "relaxation_energy_eV": {"HSE06": 1.62, "DD-r²SCAN": 1.75, "HISS": 1.76, "r²SCAN": 1.63}, "phonon_energy_meV": {"HSE06": 63, "DD-r²SCAN": 64, "HISS": 63, "r²SCAN": 65}, "Huang_Rhys_factor": {"HSE06": 23.0, "DD-r²SCAN": 25.0, "HISS": 25.0, "r²SCAN": 23.0}}, {"charge": 2, "net_spin_μB": 1, "structure_in_HSE06": "One C lies between the sites, with 1 N at 1.38 Å, 1 O at 1.55 Å and 3 Al at 2.15 to 2.19 Å. One N lies 0.53 Å from a 4-fold site of O, with 1 C at 1.38 Å, 3 Al at 1.89 to 2.04 Å and 1 O at 2.32 Å. A 4-fold site of O is empty, 1.21 Å from the C and 2.24 Å from the N. Those two atoms are 1.38 Å apart.", "relaxation_energy_eV": {"HSE06": 1.73, "DD-r²SCAN": 1.85, "HISS": 1.86, "r²SCAN": 1.72}, "phonon_energy_meV": {"HSE06": 66, "DD-r²SCAN": 67, "HISS": 67, "r²SCAN": 44}, "Huang_Rhys_factor": {"HSE06": 24.0, "DD-r²SCAN": 26.0, "HISS": 26.0, "r²SCAN": 34.0}}], "electron_capture": {"reaction": "C_O–N_O(+3) + e⁻ → C_O–N_O(+2)", "centre": "attractive", "energy_released_eV": {"HSE06": 5.45, "DD-r²SCAN": 6.5, "HISS": 6.17, "r²SCAN": 5.39}, "barrier_rests_on_an_extended_curve_in": "DD-r²SCAN and HISS", "barrier_on_the_curves_eV": {"DD-r²SCAN": "over 2.5", "HISS": "over 2.5", "r²SCAN": "over 2.5"}, "Marcus's_barrier_eV": {"HSE06": 2.12, "DD-r²SCAN": "over 2.5", "HISS": "over 2.5", "r²SCAN": 2.06}, "emitted_light_eV": {"HSE06": 3.72, "DD-r²SCAN": 4.65, "HISS": 4.31, "r²SCAN": 3.67}, "its_width_at_0_K_eV": {"HSE06": 0.84, "DD-r²SCAN": 0.87, "HISS": 0.87, "r²SCAN": 0.68}, "absorbed_light_that_frees_the_carrier_eV": {"HSE06": 7.07, "DD-r²SCAN": 8.25, "HISS": 7.93, "r²SCAN": 7.02}, "doubts_on_the_cross_section": "In HSE06 the capture releases over three times its relaxation energy, where one vibration gives far too little, and other routes usually take over. An attractive centre often captures much faster through its hydrogen-like states.", "direct_multiphonon_cross_section_at_300_K_cm²": {"HSE06": "under 1e-24", "DD-r²SCAN": "under 1e-24", "HISS": "under 1e-24"}, "in_HSE06": {"coupling_eV_per_u½Å": 0.015, "coupling_taken_at": "C_O–N_O(+2)", "Sommerfeld_factor_at_300_K": 30.0}}, "hole_capture": {"reaction": "C_O–N_O(+2) + h⁺ → C_O–N_O(+3)", "centre": "repulsive", "energy_released_eV": {"HSE06": 2.66, "DD-r²SCAN": 3.65, "HISS": 3.27, "r²SCAN": 1.76}, "barrier_on_the_curves_eV": {"r²SCAN": 0.0}, "Marcus's_barrier_eV": {"HSE06": 0.14, "DD-r²SCAN": 0.47, "HISS": 0.29, "r²SCAN": 0.0}, "emitted_light_eV": {"HSE06": 1.04, "DD-r²SCAN": 1.9, "HISS": 1.51, "r²SCAN": 0.13}, "its_width_at_0_K_eV": {"HSE06": 0.79, "DD-r²SCAN": 0.82, "HISS": 0.82}, "absorbed_light_that_frees_the_carrier_eV": {"HSE06": 4.4, "DD-r²SCAN": 5.5, "HISS": 5.14, "r²SCAN": 3.48}, "doubts_on_the_cross_section": "With the coupling at C_O–N_O(+2) instead, HSE06 gives 1.3e-23 cm². A point charge overstates the repulsion of so heavy or weakly screened a carrier.", "direct_multiphonon_cross_section_at_300_K_cm²": {"HSE06": 1.5e-21, "DD-r²SCAN": 2.1e-24, "HISS": 6.9e-23}, "its_range_among_the_hybrids_in_decades": 2.9, "in_HSE06": {"coupling_eV_per_u½Å": 0.038, "coupling_taken_at": "C_O–N_O(+3)", "Sommerfeld_factor_at_300_K": 5.9e-06, "coefficient_at_300_K_cm³_per_s": 1.2e-14, "cross_section_cm²": {"150 K": 3e-23, "450 K": 1.2e-20}, "its_activation_energy_near_300_K_eV": 0.14}}, "agreement_between_methods": {"the_level_lies": {"in the gap's lower half": "HSE06, DD-r²SCAN, HISS and r²SCAN"}, "the_lower_barrier_on_the_curves_is": {"the hole's": "HSE06, DD-r²SCAN, HISS and r²SCAN"}, "the_electron's_capture_is": {"inverted": "HSE06, DD-r²SCAN, HISS and r²SCAN"}, "the_hole's_capture_is": {"inverted": "HSE06, DD-r²SCAN, HISS and r²SCAN"}, "range_of_λ_among_the_hybrids_as_percent_of_its_mean": 8}, "atoms_in_HSE06": {"orbital_that_takes_the_carrier": "By Löwdin's projections at x = 0.5 and one k-point, which can make like atoms differ, it has 45% on C1 (mostly p) and 23% on N1 (mostly p), and 0% on the half of the atoms that is furthest from the defect.", "bonds_and_near_distances_that_change_most_Å_from_+3_to_+2": ["Al3–C1 2.443 → 2.155", "O1–C1 1.424 → 1.547", "O1–Al4 2.104 → 1.987", "Al5–N1 2.146 → 2.035", "Al2–N1 1.993 → 1.888", "C1–N1 1.284 → 1.380"], "columns": "atom | place at x = 0, in Å from the defect's middle | move to x = 1, in Å | moments at x = 0 and 1, in μB | Bader charges likewise", "nearest_atoms": ["C1 | -0.43 -0.09 0.18 | 0.05 0.06 -0.20 | 0.00 0.41 | 0.61 -0.12", "N1 | 0.38 0.67 0.83 | 0.10 0.01 -0.03 | 0.00 0.20 | -1.80 -1.82", "O1 | -1.52 -0.52 1.00 | 0.02 -0.02 -0.08 | 0.00 0.04 | -1.45 -1.45", "Al2 | 1.69 -0.74 0.32 | -0.05 -0.01 0.06 | 0.00 0.06 | 2.57 2.56", "Al3 | -0.98 0.93 -1.97 | 0.00 -0.03 0.10 | 0.00 0.06 | 2.57 2.56", "Al4 | -0.95 -2.19 -0.15 | 0.03 0.06 0.03 | 0.00 0.05 | 2.56 2.56", "Al5 | 1.50 2.16 -0.24 | -0.02 -0.04 0.01 | 0.00 0.02 | 2.58 2.58", "Al6 | 1.64 -0.57 -2.49 | 0.00 0.01 0.03 | 0.00 0.00 | 2.57 2.57", "O2 | 0.59 -2.01 1.14 | 0.01 -0.03 0.05 | 0.00 0.03 | -1.70 -1.72"]}, "curves_in_HSE06": {"columns": "x | Q in u½Å | the cell's energy in eV above its own minimum, of C_O–N_O(+3) | of C_O–N_O(+2). Brackets mark a point that the curve leaves out, as one charge's electrons are changing their state there or before it, and a dash one that wasn't obtained.", "points": ["-1.42 | -2.33 | 2.600 | (6.942)", "-1.05 | -1.72 | 1.401 | 5.328", "-0.69 | -1.13 | 0.602 | 3.711", "-0.33 | -0.55 | 0.142 | 2.357", "0.00 | 0.00 | 0.000 | 1.339", "0.25 | 0.41 | 0.078 | 0.760", "0.50 | 0.82 | 0.311 | 0.341", "0.75 | 1.23 | 0.695 | 0.086", "1.00 | 1.64 | 1.229 | 0.000", "1.32 | 2.16 | 2.123 | 0.145", "1.65 | 2.70 | 3.284 | 0.608", "1.98 | 3.24 | 4.665 | 1.412", "2.31 | 3.79 | (6.257) | 2.616"]}, "host_crystal": {"primitive_cell_Å": ["-4.7596 0.0000 0.0000", "2.3798 -4.1219 0.0000", "-2.3798 1.3740 4.3321"], "supercell_matrix": [[-2, -3, -1], [0, 2, -1], [3, 0, -1]], "nearest_image_Å": 12.7, "means_over_directions_in_r²SCAN": {"optical_permittivity": 3.1, "static_permittivity": 10.1, "mean_longitudinal_optical_phonon_meV": 108}, "masses_of_one_band_and_valley_in_HSE06": {"electron": {"density_of_states": 0.38, "harmonic_mean": 0.38}, "hole": {"density_of_states": 2.1, "harmonic_mean": 0.9}}}, "notes_on_the_results": {"notes_with_values_in_HSE06_unless_they_name_another_method": ["In C_O–N_O(+3), C has left its site.", "This C_O–N_O(+2) lies 0.06 eV above the lowest that was found at that charge. The level between the two charges' lowest states is at 2.61 eV from the valence band's edge.", "In C_O–N_O(+2), C has left its site.", "In r²SCAN an atom ended over 0.25 Å from its start, so the values are for another structure than HSE06's."]}, "run_times": ["HSE06 relaxation and search for lower electronic states in our DFT code, 3 runs (190 atoms): 20 to 27 s each on one H100.", "HSE06 in our DFT code: both charges' relaxations, the points of both curves, and the searches for lower electronic states (190 atoms): 156 s on one H100.", "HSE06 relaxation of the perfect supercell, and band edges in the primitive cell, in our DFT code (190 atoms): 22 s on one H200.", "HSE06 electron–phonon couplings with the band edges in our DFT code (190 atoms): 111 s on one H100.", "DD-r²SCAN in our DFT code: both charges' relaxations, the points of both curves, and the searches for lower electronic states (190 atoms): 201 s on one H100.", "DD-r²SCAN relaxation of the perfect supercell, and band edges in the primitive cell, in our DFT code (190 atoms): 14 s on one H200.", "HISS in our DFT code: both charges' relaxations, the points of both curves, and the searches for lower electronic states (190 atoms): 208 s on one H100.", "HISS relaxation of the perfect supercell, and band edges in the primitive cell, in our DFT code (190 atoms): 28 s on one H200.", "r²SCAN in our DFT code: both charges' relaxations, the points of both curves, and the searches for lower electronic states (190 atoms): 811 s on 32 vCPUs (AMD EPYC 9755).", "r²SCAN relaxation of the perfect supercell, and band edges in the primitive cell, in our DFT code (190 atoms): 12 s on 32 vCPUs (AMD EPYC)."]}